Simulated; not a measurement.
{"material": "amorphous Sn₅₉Zn₄₁ oxide", "family": "amorphous oxide semiconductors", "design": {"base": "Sn", "second": "Zn", "second_percent": 41, "third": null, "third_percent": 0, "fourth": null, "fourth_percent": 0}, "nominal_atomic_percent": {"O": 61.39, "Sn": 22.78, "Zn": 15.83}, "method": "One cell of this glass, which learned potentials quenched from the melt and DFT then relaxed. One cell's values scatter about the glass's. Springs kept the hot anions from pairing. So fast a quench leaves more disorder than a real glass has, and the composition may really crystallise or unmix. VASP then calculated the cells in r²SCAN+rVV10 at one k-point, without spin. A learned potential proposes how the ions follow a strain or a field, and directions in which it slides are pinned. That can leave one cell's modulus a fifth too high. The moduli are Voigt's averages, an upper bound. Neighbours are counted within 1.32 times the cation's usual distance to its three nearest anions, and their means are over the cations. The mean bond length averages each kind of bond's median. The formation energy is from the elements' crystals and molecules, with no correction. The electrons' responses are plain r²SCAN's. The spectrum is of independent electrons on a finer mesh, with the empty bands raised by HSE06's shift. Tauc's line is fitted where α is 30,000 to 200,000 per cm, and no gap is given where it ends well below the cells' lowest transitions. The index is at 633 nm, from ε∞ in a finite field, with that spectrum's dispersion.", "check_against_measurements": {"summary": "Against measurements on dense films and bulk glasses of oxides and oxynitrides, this method's mean error, and its root-mean-square error in a change, were: density 1% low and 5% (45 cases); Young's modulus 18% low and 21% (29 cases); index 1% high and 3% (34 cases); dielectric constant κ 3% low and 37% (76 cases); Tauc gap 13% low and 23% (31 cases, and 1 with no value). Over amorphous materials of all sorts, they were 1% high and 2% for 50 bond lengths, and 1% high and 13% for 53 coordination numbers. No formation energy or thermal conductivity was compared.", "properties": {"density": {"bar": "met", "least_change_taken_as_resolved": "12%"}, "Young's modulus": {"bar": "missed, with an error in a change of 21% (23% among films), against a bar of 11% and 64% for predicting no change", "least_change_taken_as_resolved": "26%"}, "refractive index": {"bar": "missed, with an error in a change of 4.1% among films, against a bar of 3.5% and 19% for predicting no change", "least_change_taken_as_resolved": "7%"}, "dielectric constant κ": {"bar": "missed, with an error in a change of 37% (45% among films), against a bar of 15% and 90% for predicting no change", "least_change_taken_as_resolved": "57%"}, "mean bond length": {"bar": "missed, with an error in a change of 2.7% among films, against a bar of 2% and 22% for predicting no change", "least_change_taken_as_resolved": "4%"}, "mean coordination number": {"bar": "missed, with an error in a change of 13% (15% among films), against a bar of 10% and 69% for predicting no change", "least_change_taken_as_resolved": "17%"}}}, "atoms_in_the_cell": {"O": 62, "Sn": 23, "Zn": 16}, "density_g_per_cm3": 6.441, "youngs_modulus_gpa": 125.139, "mean_coordination": 5.385, "mean_bond_length_angstrom": 2.057, "formation_energy_ev_per_atom": -1.702, "static_dielectric_constant": 17.114, "bulk_modulus_gpa": 126.194, "shear_modulus_gpa": 46.878, "hse06_gap_between_levels_at_gamma_ev": 2.04, "failures": [], "structure_from_the_learned_potential": {"cubic_cell_side_angstrom": 10.738, "positions_angstrom": {"O": [[7.686, 8.32, 9.9], [7.232, 0.126, 9.452], [8.575, 4.511, 7.204], [4.727, 0.805, 4.292], [2.102, 1.358, 9.75], [10.244, 0.604, 9.992], [5.78, 9.094, 3.552], [7.17, 1.622, 3.528], [2.002, 9.469, 8.965], [0.826, 6.816, 1.763], [2.339, 6.675, 10.105], [1.864, 1.68, 7.026], [0.107, 4.024, 5.599], [5.834, 5.395, 10.294], [6.839, 5.079, 1.973], [8.606, 5.906, 9.538], [2.655, 4.702, 5.86], [8.03, 3.148, 9.583], [5.612, 2.244, 9.06], [1.626, 6.782, 4.49], [8.44, 1.778, 1.231], [2.761, 7.456, 7.291], [3.943, 8.956, 0.948], [10.197, 10.275, 7.32], [6.203, 7.702, 1.222], [7.459, 10.222, 6.544], [1.379, 9.402, 1.171], [7.16, 4.042, 4.549], [0.231, 9.585, 4.219], [7.045, 2.281, 6.573], [4.578, 0.285, 7.173], [5.988, 2.771, 1.3], [8.32, 9.323, 4.28], [6.155, 10.681, 1.211], [4.455, 3.802, 3.293], [5.921, 5.16, 7.162], [3.312, 3.597, 0.422], [3.233, 0.74, 1.689], [9.071, 9.631, 1.489], [0.078, 3.948, 0.058], [10.368, 8.127, 9.715], [9.225, 6.202, 4.738], [4.363, 2.663, 6.044], [3.803, 6.103, 1.963], [2.538, 9.827, 6.197], [1.602, 4.122, 2.906], [9.662, 3.776, 2.796], [1.968, 1.392, 4.213], [0.689, 1.518, 2.064], [4.455, 10.453, 9.665], [4.222, 6.63, 4.466], [4.843, 8.523, 6.213], [7.515, 7.402, 6.961], [10.482, 7.371, 7.142], [9.022, 6.682, 1.671], [9.707, 1.552, 4.969], [6.85, 6.985, 4.418], [2.966, 3.935, 8.421], [0.649, 5.234, 8.432], [2.97, 9.306, 3.46], [10.513, 2.684, 8.037], [5.035, 8.079, 9.016]], "Sn": [[2.992, 8.08, 5.205], [6.921, 1.759, 10.637], [5.788, 2.542, 4.689], [4.936, 4.484, 1.271], [2.694, 10.447, 10.704], [6.636, 8.772, 5.395], [3.806, 9.247, 7.869], [9.674, 4.225, 9.108], [2.544, 7.507, 1.206], [7.603, 5.654, 5.759], [3.219, 0.959, 5.705], [5.834, 9.151, 10.561], [1.21, 7.427, 8.574], [7.469, 6.375, 0.464], [0.618, 0.764, 8.381], [1.389, 3.709, 7.092], [4.625, 10.366, 2.653], [9.609, 10.387, 5.438], [6.411, 0.773, 7.685], [7.794, 3.314, 2.574], [2.945, 5.185, 3.918], [8.896, 7.6, 8.388], [1.354, 10.591, 2.983]], "Zn": [[7.91, 10.729, 2.518], [3.708, 2.443, 9.441], [2.452, 2.597, 1.986], [10.276, 8.162, 1.097], [8.979, 9.987, 10.349], [9.147, 2.919, 6.168], [5.505, 6.349, 8.595], [5.464, 7.165, 3.005], [4.196, 4.42, 6.908], [10.308, 2.019, 0.608], [10.692, 5.108, 1.902], [1.944, 4.675, 10.095], [8.669, 7.488, 3.426], [0.163, 6.104, 5.524], [0.29, 2.768, 3.925], [6.85, 3.692, 8.104]]}}, "structure_relaxed_by_dft": {"cubic_cell_side_angstrom": 10.712, "positions_angstrom": {"O": [[7.682, 8.348, 9.869], [7.233, 0.156, 9.427], [8.545, 4.507, 7.182], [4.708, 0.801, 4.296], [2.086, 1.363, 9.737], [10.218, 0.611, 10.0], [5.843, 9.111, 3.516], [7.144, 1.594, 3.543], [2.009, 9.435, 8.948], [0.851, 6.799, 1.77], [2.357, 6.651, 10.069], [1.829, 1.67, 7.007], [0.088, 3.991, 5.578], [5.804, 5.362, 10.25], [6.846, 5.032, 1.936], [8.573, 5.936, 9.467], [2.64, 4.678, 5.835], [7.986, 3.2, 9.608], [5.597, 2.264, 9.036], [1.604, 6.77, 4.473], [8.419, 1.775, 1.232], [2.774, 7.416, 7.267], [3.954, 8.932, 0.944], [10.15, 10.218, 7.353], [6.21, 7.669, 1.198], [7.427, 10.195, 6.545], [1.383, 9.383, 1.162], [7.127, 4.032, 4.526], [0.276, 9.54, 4.24], [7.038, 2.288, 6.557], [4.554, 0.292, 7.17], [5.928, 2.723, 1.322], [8.338, 9.262, 4.301], [6.157, 10.663, 1.202], [4.437, 3.783, 3.299], [5.897, 5.172, 7.128], [3.301, 3.583, 0.423], [3.24, 0.745, 1.678], [9.051, 9.568, 1.539], [0.068, 3.965, 0.05], [10.368, 8.102, 9.694], [9.198, 6.157, 4.685], [4.351, 2.657, 6.056], [3.813, 6.077, 1.942], [2.502, 9.804, 6.192], [1.593, 4.118, 2.886], [9.647, 3.744, 2.792], [1.974, 1.393, 4.195], [0.682, 1.5, 2.064], [4.461, 10.454, 9.654], [4.203, 6.631, 4.44], [4.818, 8.534, 6.166], [7.514, 7.406, 6.912], [10.46, 7.382, 7.095], [9.023, 6.63, 1.635], [9.692, 1.51, 4.974], [6.819, 6.959, 4.39], [2.942, 3.929, 8.402], [0.632, 5.243, 8.391], [2.99, 9.29, 3.453], [10.463, 2.678, 8.032], [5.044, 8.084, 8.977]], "Sn": [[2.963, 8.065, 5.188], [6.896, 1.763, 10.623], [5.75, 2.546, 4.673], [4.928, 4.459, 1.263], [2.697, 10.427, 10.673], [6.629, 8.74, 5.388], [3.794, 9.224, 7.839], [9.632, 4.241, 9.076], [2.562, 7.481, 1.188], [7.586, 5.64, 5.731], [3.202, 0.958, 5.706], [5.836, 9.141, 10.532], [1.212, 7.388, 8.536], [7.459, 6.334, 0.436], [0.601, 0.764, 8.38], [1.37, 3.701, 7.072], [4.634, 10.358, 2.647], [9.615, 10.325, 5.451], [6.392, 0.785, 7.669], [7.783, 3.279, 2.585], [2.927, 5.178, 3.905], [8.881, 7.661, 8.346], [1.359, 10.552, 2.971]], "Zn": [[7.87, 10.647, 2.576], [3.696, 2.44, 9.422], [2.454, 2.583, 2.005], [10.278, 8.133, 1.082], [8.951, 9.988, 10.384], [9.099, 2.889, 6.153], [5.454, 6.332, 8.58], [5.448, 7.168, 2.979], [4.177, 4.425, 6.902], [10.286, 2.055, 0.623], [10.654, 5.102, 1.9], [1.938, 4.657, 10.081], [8.648, 7.457, 3.378], [0.145, 6.077, 5.504], [0.288, 2.742, 3.916], [6.814, 3.707, 8.099]]}}, "run_times": ["melt and quench on the learned potential PET-MAD-S 1.6 (with VASP's single points, to correct its pressure), 6 runs (101 atoms): 2,566 to 8,201 s each on 16 vCPUs (AMD EPYC, Intel Xeon).", "r²SCAN+rVV10 relaxation in VASP, 6 runs (101 atoms): 639 to 5,220 s each on 16 vCPUs (AMD EPYC, Intel Xeon).", "r²SCAN response to a field in VASP, 4 runs (101 atoms): 1,847 to 2,637 s each on 16 vCPUs (AMD EPYC).", "r²SCAN+rVV10 force constants in VASP, 4 runs (101 atoms): 1,510 to 3,048 s each on 16 vCPUs (AMD EPYC).", "r²SCAN+rVV10 elastic constants in VASP, 6 runs (101 atoms): 2,369 to 3,392 s each on 16 vCPUs (AMD EPYC, Intel Xeon).", "HSE06 levels in VASP, 4 runs (101 atoms): 202 to 362 s each on 16 vCPUs (AMD EPYC, Intel Xeon).", "r²SCAN optical spectrum in VASP, 4 runs (101 atoms): 1,348 to 2,323 s each on 16 vCPUs (AMD EPYC, Intel Xeon)."]}